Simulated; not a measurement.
{"formula": "Sc3Bi2Te", "space_group": "C2/m", "property": "surface energy and work function", "of": {"face": "(1 3 1)", "termination": "Sc3Bi2Te, with Sc3Bi2Te at 2.97 Å beneath it as cut"}, "method": {"name": "r²SCAN+rVV10 on a slab", "program": "dft", "known_error": "In our r²SCAN tests, work functions were 0.2 eV too low on average and up to 0.7 (37 faces of 16 crystals), and five elements' mean surface energies within 21% of measurement; compounds' are untested."}, "notes": ["The surface stress is rough: in our test on one face of a metal, it went from 0.8 to 1.9 N/m with the mesh and the thickness.", "The cut breaks 7.5 Sc–Bi (2.96 to 2.97 Å) and 3.8 Sc–Te (2.98 to 2.99 Å) bonds per nm², for the two new faces together.", "The slab is bare and stoichiometric. A learned potential (PET-OMat) chose its cut and starting positions, from which r²SCAN+rVV10 relaxed it. A reconstruction may have been missed, and no other thickness was tried.", "The values leave out spin–orbit coupling."], "structure": {"cell": {"a": 7.278, "b": 12.61, "c": 7.28, "beta": 109.48}, "sites": [["Sc", "4i", 0.2524, 0, 0.7517], ["Sc", "8j", 0.2502, 0.1658, 0.2478], ["Bi", "2a", 0, 0, 0], ["Bi", "2d", 0, 0.5, 0.5], ["Bi", "4g", 0, 0.3329, 0], ["Te", "4h", 0, 0.1666, 0.5]], "relaxed_in": "r²SCAN+rVV10", "starting_structure": "a calculated one from the Alexandria database", "slab": {"atoms": 48, "thickness_A": 11.9, "surface_cell": {"a": 9.4, "b": 11.89, "gamma": 71.6}}}, "values": {"surface_energy_J_per_m2": 0.59, "work_function_eV": 3.71, "tensile_surface_stress_averaged_over_directions_N_per_m": 1.5, "outer_atoms_move_out_from_slab_middle_A": {"Bi": 0.25, "Sc": -0.24, "Te": 0.13}}, "ground_state": {"method": "r²SCAN+rVV10", "program": "dft", "energy_above_hull_meV_per_atom": 20, "magnetic_order": "none"}, "run_times": {"this_property": ["The learned potential PET-OMat, first guess at the structure, which DFT may not use (12 atoms): 8 s on 4 vCPUs (AMD EPYC).", "The learned potential PET-OMat, screening and relaxations of candidate slabs, 3 runs (at most 112 atoms): from 30 s (1 face) to 3.9 min (17 faces) on 16 vCPUs, summing to 4.9 min.", "r²SCAN+rVV10 relaxation in a fixed cell, 3 runs (cell with vacuum, 4 steps): from 30 s (24 atoms, 25 k-points) to 89 s (48 atoms, 16 k-points) on 16 vCPUs (AMD EPYC), summing to 2.8 min.", "r²SCAN+rVV10 single point, 4 runs: from 40 s (12 atoms, 704 k-points) to 81 s (12 atoms, 770 k-points) on 16 vCPUs (AMD EPYC), summing to 4.0 min.", "r²SCAN+rVV10 single point, 2 runs: 4 s (12 atoms, 660 k-points) and 5 s (48 atoms, 30 k-points, cell with vacuum) on one H100 GPU.", "Together these used 3.1 vCPU-hours and 9 s of an H100.", "These runs were for 3 cuts of its faces together."]}}